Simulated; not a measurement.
{"formula": "CH5N3", "space_group": "P2_12_12_1", "property": "effective masses", "method": {"name": "r²SCAN+rVV10 without spin–orbit coupling or phonons, as the bare bands' conductivity masses, averaged over each edge's carriers at 300 K", "program": "The DFT code and BoltzTraP2 26.3.1"}, "notes": ["A carrier's mass is the harmonic mean over directions.", "The distance to the next band is the least at one k-point, among the states within 0.1 eV of the edge.", "Coordinates of k are in the reciprocal axes of the conventional cell.", "The remaining notes are on the crystal's structure and ground state.", "In a crystal of molecules, the gap in r²SCAN+rVV10 was typically 35 to 45% narrower than by G₀W₀ in our tests."], "caution": "Some of these results are doubtful; see the notes after them.", "values": {"electron_mass_mₑ": 0.97, "electron_masses_by_direction_mₑ": {"along c": 0.65, "along a": 1.0, "along b": 1.8}, "electron_density_of_states_mass_mₑ": 1.1, "effective_density_of_conduction_states_at_300_K_per_cm3": 2.8e+19, "conduction_bottom_at": "Γ", "distance_to_the_next_conduction_band_eV": 0.03, "hole_mass_mₑ": 4.8, "hole_masses_by_direction_mₑ": {"along a": 4.0, "along b": 4.9, "along c": 5.7}, "hole_density_of_states_mass_mₑ": 6.4, "effective_density_of_valence_states_at_300_K_per_cm3": 4.1e+20, "valence_top_at": "near k = (0, 0, 0.25)", "distance_to_the_next_valence_band_eV": 0.0}, "structure": {"cell": {"a": 6.363, "b": 6.463, "c": 7.135}, "sites": [["C", "4a", 0.2364, 0.0197, 0.2108], ["H", "4a", 0.1023, 0.1536, 0.8728], ["H", "4a", 0.1096, 0.5802, 0.9151], ["H", "4a", 0.1406, 0.5158, 0.4246], ["H", "4a", 0.181, 0.4106, 0.0834], ["H", "4a", 0.2203, 0.3437, 0.5889], ["N", "4a", 0.1078, 0.1462, 0.172], ["N", "4a", 0.1237, 0.1194, 0.7344], ["N", "4a", 0.2323, 0.5347, 0.0031]], "relaxed_in": "r²SCAN+rVV10", "starting_structure": "a calculated one from the Materials Project"}, "ground_state": {"method": "r²SCAN+rVV10", "program": "dft", "energy_above_hull_meV_per_atom": 85, "magnetic_order": "none"}, "notes_on_the_results": {"on_the_method": {"known_error": "We have no test on crystals of molecules or on bands as narrow as its holes', whose masses depend strongly on the functional, and whose real carriers often hop as small polarons."}}, "run_times": {"this_property": ["r²SCAN+rVV10 single point with band energies, 5 runs (36 atoms, 36 k-points): from 8 s (bands at 45 k-points) to 28 s (bands at 320 k-points) on 16 vCPUs, summing to 97 s.", "BoltzTraP2, band interpolation and Boltzmann transport (36 atoms, 7 bands, 521 irreducible k-points): 5 s on 4 vCPUs (AMD EPYC).", "Together these used 26 vCPU-minutes."]}}